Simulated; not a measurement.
{"formula": "Hf3Fe8Si", "space_group": "R3m", "property": "magnetocrystalline anisotropy and orbital moments", "method": {"name": "r²SCAN with spin–orbit coupling, in the projected form, by second variation, summed by tetrahedra, without the spins' canting", "program": "dft", "known_error": "On 20 ferromagnetic metals in our tests, given their measured structures and orders, it had the measured easy direction for 16 and the anisotropy constant within a factor of two for 10, but another order can reverse its sign. r²SCAN has no unique form for spins that can tilt. On 60 random magnets with small cells, in the DFT code but with smearing, older PAW data and coarser k-meshes, the spin–orbit part in its multicollinear form, which we trust less, differed from the projected form's by a median of 21%, and had the other sign for 6."}, "notes": ["With so heavy an element, second variation can be a third off a self-consistent result.", "The anisotropy is for 0 K, and includes the dipolar energy. We haven't tested the orbital moments against measurements.", "An element's sites are numbered as they come in the structure.", "The remaining notes are on the crystal's structure and ground state.", "r²SCAN puts the magnetic metals Cr, Fe and Co too low in energy beside many of their compounds, so one that has been made can seem unstable, most of all where that element is among its competing phases.", "r²SCAN can give a metal moments that are too large, or that the real one lacks, and can choose the wrong order."], "structure": {"cell": {"a": 4.907, "c": 23.906}, "sites": [["Hf", "3a", 0, 0, 0], ["Hf", "3a", 0, 0, 0.1277], ["Hf", "3a", 0, 0, 0.5076], ["Fe", "3a", 0, 0, 0.3147], ["Fe", "3a", 0, 0, 0.8153], ["Fe", "9b", 0.1671, 0.8329, 0.3976], ["Fe", "9b", 0.1673, 0.8327, 0.8994], ["Si", "3a", 0, 0, 0.6317]], "relaxed_in": "r²SCAN", "starting_structure": "a guess, made by putting other elements into a known structure and scaling its cell"}, "values": {"anisotropy_constant_MJ_per_m3": -0.21, "anisotropy_energy_meV_per_magnetic_atom": -0.027, "easy_plane_at_right_angles_to": "c", "direction_is_clear_of_the_k_point_error": true, "field_that_turns_it_out_of_the_plane_T": 0.47, "spin_magnetisation_T": 1.11, "orbital_moments_μB": {"spins along c": {"Hf1": -0.04, "Hf2": -0.036, "Hf3": -0.045, "Fe1": 0.059, "Fe2": 0.061, "Fe3": 0.049, "Fe4": 0.045, "Si": -0.003}, "spins along a": {"Hf1": -0.05, "Hf2": -0.041, "Hf3": -0.04, "Fe1": 0.047, "Fe2": 0.041, "Fe3": 0.051, "Fe4": 0.051, "Si": -0.002}}}, "ground_state": {"method": "r²SCAN", "program": "dft", "energy_above_hull_meV_per_atom": 118, "magnetic_order": "ferrimagnetic"}, "notes_on_the_results": {"notes": ["Spin–orbit coupling is added to the collinear state by second variation. In r²SCAN the spin moments within atomic spheres are Hf1 −0.52, Hf2 −0.55, Hf3 −0.50, Fe1 2.43, Fe2 2.44, Fe3 2.44, Fe4 2.45 μB. The magnetic atoms are taken to be those of Fe1, Fe2, Fe3 and Fe4.", "The spins lie in the plane at right angles to c. Along c they cost 0.0268 meV per magnetic atom more, so K = −0.206 MJ/m³, to within about 0.022 from the k-points and how they are summed.", "In meV per magnetic atom, the energy along a less that along c is made of −0.0243 from spin–orbit coupling in second variation with smearing, −0.0025 from removing the smearing and +0.0001 from the dipolar fields between the atoms (without a sample's shape). Half the change in each element's spin–orbit energy is Hf −0.0377, Fe +0.0181, Si −0.0015. That splits what two elements cause together equally between them, and would add up to the first part if second order were exact.", "Orbital moments are means over a site's atoms, projected on orthogonalised (Löwdin) atomic orbitals, in second variation, and positive where parallel to the atom's spin.", "As a magnet it has no easy axis, and so no magnetic hardness.", "The dipolar part is summed over the spin density of the run without spin–orbit coupling. It leaves out each atom's field on itself, taking an atom to be all the points that lie nearest to it. With touching spheres as the atoms, it would be +0.0002 meV per magnetic atom, in place of +0.0001.", "In its projected form, r²SCAN sees the spin density only along the direction that is being tested, so a tilt of the spins away from that direction has no exchange field. Symmetry lets the spins cant when they lie along some of these directions. The projected form leaves out the energy of that canting, which can exceed the whole anisotropy, and reverse its sign.", "The finest k-mesh has 6,912 points. The directions' energies are summed on it by tetrahedra, which have no smearing but converge more slowly with the k-mesh. The density, the spin and orbital moments and the elements' shares have a Gaussian smearing of 0.1 eV. The PAW data and the cutoff, of 561 eV, are the defaults of the DFT code."]}, "run_times": {"this_property": ["r²SCAN single point (12 atoms, 256 k-points, spin-polarised): 59 s on 8 vCPUs (Intel Xeon).", "NumPy and SciPy, dipolar sum over the spin density: 10 s on 8 vCPUs (Intel Xeon).", "r²SCAN single point with force-theorem magnetic anisotropy, continued from the converged state, 2 runs (12 atoms, 256 k-points, spin-polarised): 11 min (2,048-point k-mesh for the non-self-consistent bands) and 27 min (6,912-point k-mesh for the non-self-consistent bands) on 8 vCPUs (Intel Xeon).", "Together these used 5.3 vCPU-hours."]}}